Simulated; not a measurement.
{"material": "amorphous SiO₂/largely crystalline HfO₂ with an oxide layer of 50% Ag and 50% Dy", "family": "dipole layers between amorphous silica and largely crystalline hafnia", "design": {"dopant": "Ag", "codopant": "Dy", "share": 50}, "added_cations_1e14_per_cm2": {"Ag": 3.63, "Dy": 3.63}, "method": "Learned potentials made this structure. NEP89 quenched the two films, and PET-MAD relaxed them, and then, with every mass set to 25 u, melted the middle of the stack at 5000 K, held it at 3200 K for 4.5 ps, cooled it to 1400 K in 9 ps and then to 100 K, and relaxed it. r²SCAN in our DFT code at 500 eV (PAW, Γ point, dipole correction) then relaxed it for up to 12 steps, towards 0.12 eV/Å. Atoms tagged 0 stayed where the potentials put them, and those tagged 2 moved as one body. The undoped stacks' and crystalline oxides' values were calculated beforehand in our DFT code, with the same PAW files. A threshold shift is the vacuum step of a blank, which is the same stack with a layer of HfO₂, less this stack's. The learned potential is poor for open 4f shells, so it melted Y in place of Dy, and only the DFT relaxation tells the two apart. There Dy is trivalent, with its 4f electrons held in the core, so their levels are left out of the gap.", "check_against_measurements": "This method missed its check: for six elements, differences between mean shifts were 0.32 V off, where 0.25 was allowed and predicting no change gives 0.44. That supports a large change's direction, and not its size. The other quantities are unchecked. No measured shift was compared for Ag. Measured with Dy alone, in other stacks: about −0.25 V from a 1 nm cap, of which an unknown share reached the interface (Van Elshocht et al., Journal of Vacuum Science and Technology B 27, 209, 2009).", "limits": "There is no silicon channel, gate metal or fixed charge, and the layer was put at the interface by hand. The potentials have no explicit long-range electrostatics. PET-MAD's energies favour large dipoles more than r²SCAN's do, so it probably exaggerates differences between layers. The slab's free faces can set its gap. The melt's height is fixed by an assumed volume for each oxide, which the added thickness mostly repeats.", "note": "This is one small glass. Its step scatters from glass to glass by 0.6 to 1.2 V, depending on the layer, so only the mean of many is a prediction. A state's shares are as our DFT code divides it among the atoms, and another division would give other shares.", "caution": "Some of these results are doubtful; see the notes after them.", "zero_of_the_shifts": "The blank only adds HfO₂ to HfO₂, which should shift nothing, yet its vacuum step lies 0.26 ± 0.05 V from that of the stack with no layer, for an unknown cause. So the zero of these shifts is unsure by about that much, and those from the blank were mostly more negative than the measured ones.", "threshold_shift_of_all_cells_V": {"mean": -0.834, "standard_error": 0.084, "cells": 120, "mean_from_the_stack_with_no_layer": -0.566}, "r2SCAN": {"vacuum_step_hafnia_less_silica_eV": -1.068, "slab_gap_eV": 3.087, "highest_filled_state_shares": {"Si": 0.0, "O": 0.45, "Hf": 0.03, "Ag": 0.52, "Dy": 0.01}, "lowest_empty_state_shares": {"Si": 0.03, "O": 0.49, "Hf": 0.04, "Ag": 0.41, "Dy": 0.03}, "threshold_shift_V": -1.024, "largest_force_left_eV_per_angstrom": 0.082, "dopants": {"Ag": {"effective_coordination_number": 2.37, "oxygen_bond_angstrom": 2.23, "share_of_its_oxygens_on_Si": 0.22, "share_of_its_oxygens_on_Hf": 0.67}, "Dy": {"effective_coordination_number": 5.5, "oxygen_bond_angstrom": 2.273, "share_of_its_oxygens_on_Si": 0.33, "share_of_its_oxygens_on_Hf": 0.61}}, "Si_O_Si_bridges": 45, "oxygens_on_one_Si": 6, "O_O_bonds": 0}, "structure_from_the_learned_potentials": {"cell_angstrom": [10.5, 10.5, 29.0], "elements": "Si O Si Si Si O O O O Si O O Si O O O O O Si O O Si O O Si Si O Si O Si O O O O Si O O Si O Si O O O Si Si O Si Si Si O Si O O O Si O O O O O O O O Si O O O O O Si O O O Hf Hf Hf Hf Hf Hf O Hf O Hf O O O O O Hf Hf O O O O Hf O O O Hf O O O O O Hf O O O O Hf Hf Hf Hf O O O O O O O O Hf O Hf O O O Hf O O O O Hf O O O O Hf O Hf O O Hf O Ag Ag Dy O O O O O O O Ag O Ag Dy Dy Dy", "tags": "1111011000111011111000110010011000100100011110010011110001100100001101111212212111112121222112222111121212112122121122111121122111221122222212221111111111111111", "positions_angstrom": [[9.263, 8.317, 11.982], [10.328, 1.969, 11.88], [7.085, 6.943, 13.621], [2.261, 7.252, 9.521], [8.864, 7.868, 6.415], [4.763, 0.632, 15.886], [1.422, 6.019, 10.195], [5.533, 2.681, 6.753], [7.373, 4.471, 6.113], [2.384, 2.802, 8.968], [3.268, 8.772, 13.419], [9.246, 3.885, 10.339], [5.719, 4.93, 11.846], [10.433, 10.126, 8.644], [6.278, 8.106, 9.647], [8.852, 1.061, 9.927], [8.725, 8.188, 10.468], [6.644, 3.586, 11.778], [7.741, 7.489, 9.413], [9.747, 3.645, 5.464], [7.304, 3.575, 8.557], [9.928, 2.061, 5.844], [5.841, 7.808, 14.21], [10.44, 7.198, 12.121], [4.35, 5.27, 8.873], [6.373, 3.944, 7.263], [2.229, 8.355, 10.757], [0.784, 9.171, 7.631], [3.167, 4.187, 8.753], [1.017, 6.052, 11.781], [0.583, 4.519, 12.109], [6.188, 0.344, 5.734], [8.029, 0.079, 7.579], [1.421, 7.861, 8.317], [0.071, 3.372, 11.071], [2.064, 2.247, 7.505], [4.922, 0.519, 8.086], [6.378, 1.999, 11.872], [10.311, 8.581, 6.494], [8.949, 4.845, 6.245], [3.718, 6.763, 8.952], [2.356, 6.508, 12.614], [8.29, 7.989, 13.215], [8.488, 4.543, 9.096], [4.64, 0.786, 9.642], [1.906, 10.106, 6.948], [2.13, 1.106, 6.372], [9.15, 0.858, 11.518], [5.07, 1.144, 6.586], [5.334, 5.141, 7.604], [5.444, 8.75, 10.872], [4.354, 9.829, 10.257], [5.849, 1.521, 10.394], [7.804, 5.896, 9.609], [7.746, 10.481, 5.974], [3.649, 1.097, 5.788], [9.071, 6.394, 5.74], [5.063, 5.023, 10.328], [4.519, 7.551, 11.494], [9.815, 1.931, 7.473], [0.899, 1.515, 5.373], [3.261, 1.677, 9.809], [9.45, 4.824, 7.802], [9.256, 0.728, 8.412], [8.181, 7.773, 7.9], [7.981, 8.925, 5.534], [4.691, 4.76, 13.097], [6.203, 9.532, 12.016], [8.751, 1.072, 5.256], [3.067, 7.913, 12.096], [6.715, 6.179, 12.206], [1.117, 3.023, 9.905], [3.797, 8.361, 19.006], [7.012, 9.11, 23.314], [5.129, 7.18, 17.819], [8.762, 6.526, 22.216], [5.26, 1.274, 22.213], [3.332, 4.972, 19.557], [5.26, 6.524, 22.217], [7.189, 6.079, 17.805], [7.228, 5.08, 19.545], [9.714, 9.911, 12.024], [2.732, 0.22, 15.924], [5.26, 5.881, 16.229], [1.759, 10.405, 23.684], [1.804, 6.326, 20.168], [0.015, 5.118, 21.736], [0.407, 6.577, 17.836], [0.012, 9.113, 23.315], [1.76, 6.524, 22.22], [0.008, 10.367, 21.731], [1.867, 1.122, 20.104], [3.844, 3.181, 18.636], [3.509, 10.362, 21.729], [0.012, 3.861, 23.317], [7.012, 2.387, 21.925], [1.759, 2.711, 23.741], [5.254, 5.929, 19.815], [6.937, 4.716, 16.23], [3.766, 8.063, 16.443], [8.749, 6.436, 20.14], [8.762, 7.962, 23.742], [6.334, 8.644, 18.514], [5.26, 10.403, 23.686], [7.093, 10.158, 19.475], [0.012, 7.643, 21.925], [2.03, 2.098, 16.296], [9.051, 4.078, 19.348], [8.759, 10.404, 23.69], [3.428, 10.142, 19.69], [8.762, 1.275, 22.215], [3.512, 9.11, 23.314], [10.42, 10.429, 19.6], [1.761, 7.964, 23.744], [5.227, 0.658, 19.997], [7.57, 5.821, 14.688], [7.013, 10.36, 21.73], [3.51, 7.637, 21.928], [8.63, 3.56, 16.284], [8.943, 9.32, 19.008], [1.481, 9.185, 19.304], [5.244, 1.948, 17.537], [0.011, 2.395, 21.922], [1.946, 2.262, 18.349], [1.418, 4.008, 19.151], [7.012, 7.637, 21.926], [8.758, 5.153, 23.687], [2.086, 7.898, 17.815], [6.936, 0.916, 17.904], [2.704, 4.693, 14.945], [5.261, 2.711, 23.739], [3.507, 5.11, 21.734], [10.499, 5.504, 19.554], [6.606, 3.534, 18.347], [7.009, 5.111, 21.731], [3.51, 2.388, 21.926], [5.259, 5.152, 23.689], [3.51, 3.859, 23.317], [8.763, 2.712, 23.743], [1.758, 1.276, 22.211], [5.542, 3.171, 15.954], [5.261, 7.962, 23.74], [7.011, 3.859, 23.315], [1.761, 5.154, 23.696], [1.3, 5.424, 16.25], [8.819, 7.632, 17.59], [3.943, 2.993, 14.391], [7.804, 1.301, 12.263], [8.691, 1.1, 20.124], [3.259, 6.081, 17.982], [3.379, 0.705, 17.963], [0.103, 1.339, 18.165], [2.904, 0.882, 14.045], [1.477, 9.306, 16.519], [0.113, 3.024, 15.697], [5.312, 1.646, 13.024], [2.242, 0.76, 11.985], [8.614, 2.376, 18.118], [3.921, 6.532, 14.687], [5.131, 10.004, 13.848]]}, "structure_after_r2SCAN": {"cell_angstrom": [10.5, 10.5, 29.0], "elements": "Si O Si Si Si O O O O Si O O Si O O O O O Si O O Si O O Si Si O Si O Si O O O O Si O O Si O Si O O O Si Si O Si Si Si O Si O O O Si O O O O O O O O Si O O O O O Si O O O Hf Hf Hf Hf Hf Hf O Hf O Hf O O O O O Hf Hf O O O O Hf O O O Hf O O O O O Hf O O O O Hf Hf Hf Hf O O O O O O O O Hf O Hf O O O Hf O O O O Hf O O O O Hf O Hf O O Hf O Ag Ag Dy O O O O O O O Ag O Ag Dy Dy Dy", "tags": "1111011000111011111000110010011000100100011110010011110001100100001101111212212111112121222112222111121212112122121122111121122111221122222212221111111111111111", "positions_angstrom": [[9.268, 8.323, 11.974], [10.324, 1.982, 11.88], [7.082, 6.935, 13.578], [2.266, 7.257, 9.51], [8.864, 7.868, 6.415], [4.718, 0.54, 15.74], [1.411, 6.038, 10.179], [5.533, 2.681, 6.753], [7.373, 4.471, 6.113], [2.384, 2.802, 8.968], [3.265, 8.8, 13.388], [9.252, 3.897, 10.332], [5.74, 4.92, 11.815], [10.433, 10.126, 8.644], [6.277, 8.103, 9.612], [8.858, 1.069, 9.925], [8.737, 8.17, 10.461], [6.686, 3.592, 11.76], [7.742, 7.485, 9.408], [9.747, 3.645, 5.464], [7.304, 3.575, 8.557], [9.928, 2.061, 5.844], [5.834, 7.792, 14.156], [10.466, 7.224, 12.122], [4.35, 5.27, 8.873], [6.373, 3.944, 7.263], [2.244, 8.385, 10.723], [0.784, 9.171, 7.631], [3.167, 4.187, 8.753], [1.021, 6.065, 11.766], [0.593, 4.531, 12.09], [6.188, 0.344, 5.734], [8.029, 0.079, 7.579], [1.421, 7.861, 8.317], [0.072, 3.378, 11.065], [2.064, 2.247, 7.505], [4.922, 0.519, 8.086], [6.396, 2.008, 11.847], [10.311, 8.581, 6.494], [8.949, 4.845, 6.245], [3.718, 6.763, 8.952], [2.377, 6.531, 12.561], [8.301, 7.977, 13.205], [8.486, 4.544, 9.093], [4.658, 0.81, 9.64], [1.906, 10.106, 6.948], [2.13, 1.106, 6.372], [9.155, 0.867, 11.517], [5.07, 1.144, 6.586], [5.334, 5.141, 7.604], [5.479, 8.764, 10.848], [4.382, 9.86, 10.275], [5.879, 1.557, 10.355], [7.792, 5.893, 9.599], [7.746, 10.481, 5.974], [3.649, 1.097, 5.788], [9.071, 6.394, 5.74], [5.078, 5.014, 10.308], [4.533, 7.587, 11.482], [9.815, 1.931, 7.473], [0.899, 1.515, 5.373], [3.275, 1.688, 9.798], [9.45, 4.824, 7.802], [9.256, 0.728, 8.412], [8.181, 7.773, 7.9], [7.981, 8.925, 5.534], [4.692, 4.73, 13.036], [6.3, 9.522, 11.958], [8.751, 1.072, 5.256], [3.076, 7.949, 12.062], [6.71, 6.19, 12.154], [1.112, 3.013, 9.898], [3.714, 8.266, 18.83], [6.931, 8.995, 23.103], [5.062, 7.091, 17.666], [8.681, 6.411, 22.004], [5.178, 1.159, 22.002], [3.243, 4.881, 19.346], [5.178, 6.408, 22.006], [7.125, 5.975, 17.638], [7.167, 4.967, 19.354], [9.719, 9.916, 12.012], [2.675, 0.117, 15.725], [5.192, 5.78, 16.079], [1.677, 10.29, 23.473], [1.719, 6.224, 19.962], [-0.066, 5.002, 21.525], [0.323, 6.504, 17.636], [-0.07, 8.997, 23.104], [1.678, 6.409, 22.009], [-0.074, 10.251, 21.52], [1.782, 1.034, 19.898], [3.758, 3.082, 18.46], [3.427, 10.246, 21.518], [-0.07, 3.745, 23.106], [6.93, 2.272, 21.714], [1.677, 2.596, 23.53], [5.172, 5.824, 19.613], [6.854, 4.613, 16.083], [3.712, 7.998, 16.281], [8.67, 6.326, 19.931], [8.681, 7.846, 23.531], [6.26, 8.551, 18.341], [5.178, 10.287, 23.475], [7.028, 10.072, 19.274], [-0.07, 7.528, 21.714], [1.973, 2.023, 16.094], [8.983, 3.981, 19.098], [8.677, 10.288, 23.479], [3.343, 10.053, 19.479], [8.68, 1.16, 22.004], [3.43, 8.995, 23.102], [10.344, 10.329, 19.389], [1.679, 7.849, 23.532], [5.148, 0.592, 19.768], [7.558, 5.795, 14.619], [6.931, 10.245, 21.518], [3.428, 7.521, 21.717], [8.524, 3.42, 16.046], [8.865, 9.21, 18.835], [1.406, 9.099, 19.099], [5.176, 1.85, 17.395], [-0.071, 2.279, 21.711], [1.861, 2.173, 18.137], [1.332, 3.928, 18.902], [6.93, 7.522, 21.715], [8.676, 5.037, 23.476], [2.01, 7.812, 17.62], [6.886, 0.8, 17.691], [2.626, 4.654, 14.765], [5.179, 2.595, 23.528], [3.426, 4.994, 21.522], [10.42, 5.412, 19.334], [6.541, 3.412, 18.165], [6.927, 4.996, 21.52], [3.428, 2.272, 21.715], [5.177, 5.037, 23.478], [3.428, 3.744, 23.106], [8.681, 2.596, 23.532], [1.676, 1.161, 22.0], [5.443, 3.082, 15.817], [5.18, 7.846, 23.529], [6.93, 3.743, 23.104], [1.679, 5.038, 23.485], [1.194, 5.359, 16.032], [8.73, 7.594, 17.283], [3.858, 2.936, 14.275], [7.815, 1.31, 12.264], [8.617, 1.009, 19.912], [3.174, 5.991, 17.78], [3.287, 0.607, 17.756], [0.036, 1.223, 17.947], [2.863, 0.873, 13.883], [1.404, 9.222, 16.318], [0.024, 2.926, 15.494], [5.31, 1.628, 12.963], [2.184, 0.654, 11.855], [8.557, 2.257, 17.889], [3.872, 6.473, 14.566], [5.169, 9.973, 13.788]]}, "notes_on_the_results": {"known_limit": "Where our DFT code holds a lanthanide's 4f shell in the core, it uses pslibrary's PAW files with an added f projector. That projector was set by agreement with VASP, so a repeat in VASP isn't wholly independent. "}, "run_times": ["melt and quench of 2 cells with the learned potential PET-MAD, 64 runs (160 atoms): 2,062 to 4,887 s each on 4 vCPUs (AMD EPYC, Intel Xeon).", "r²SCAN relaxation in our DFT code, 120 runs (160 atoms): 135 to 909 s each on 16 vCPUs (AMD EPYC, Intel Xeon).", "HSE06 single point in our DFT code, 3 runs (160 atoms): 547 to 818 s each on 16 vCPUs (AMD EPYC)."]}